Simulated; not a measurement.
{"formula": "Sr6ZnBi2", "space_group": "P-62m", "property": "Bader charges", "method": {"name": "r²SCAN+rVV10, with Bader's analysis of the density", "program": "our DFT code", "known_error": "In our tests on over 100 crystals, our DFT code's and VASP's mean charges of an element differed by 0.01 e in the median, and by about 0.3 e at most, in perchlorates, where our DFT code's match a calculation with all the electrons."}, "notes": ["Sites are numbered by element in the order of the structure's list, and are given only where an element's atoms differ by 0.05 e or more.", "A Bader charge is not an oxidation state: in a salt it's usually smaller, and in an alloy it also counts how the atoms share the space.", "Our own script averages the atoms' charges, and gives any maximum of the density on a bond between two like atoms of a non-metal or metalloid to those atoms.", "The values leave out spin–orbit coupling.", "The remaining notes are on the crystal's structure and ground state.", "r²SCAN+rVV10 can give a metal moments that are too large, or that the real one lacks, and can choose the wrong order."], "caution": "Some of these results are doubtful; see the notes after them.", "structure": {"cell": {"a": 8.918, "c": 4.983}, "sites": [["Sr", "3f", 0.4106, 0, 0], ["Sr", "3g", 0.7475, 0, 0.5], ["Zn", "1a", 0, 0, 0], ["Bi", "2d", "1/3", "2/3", 0.5]], "relaxed_in": "r²SCAN+rVV10", "starting_structure": "a calculated one from the Alexandria database"}, "values": {"mean_charges_e": null}, "ground_state": {"method": "r²SCAN+rVV10", "program": "our DFT code", "energy_above_hull_meV_per_atom": 43, "magnetic_order": "ferromagnetic"}, "notes_on_the_results": {"notes": ["A run for this analysis departs from the ground state's: a moment differs by 0.52 μB. So one of the two isn't converged, or they are in different states. For that reason its figures, which follow, don't count as the crystal's values.", "Bader charges, in e, as each element's mean: Sr +1.20, Zn −2.81 and Bi −2.18.", "Where an element's atoms differ, their charges by site are: Sr1 +1.25 and Sr2 +1.15.", "The atoms' regions have mean volumes, in Å³, of: Sr 25.5, Zn 64.5 and Bi 62.8."]}, "run_times": {"this_property": ["Our DFT code, r²SCAN+rVV10 single point with Bader charges, 2 runs (9 atoms, 360 k-points, spin-polarised): 87 to 96 s each on 16 vCPUs (AMD EPYC)."]}}